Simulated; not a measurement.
{"formula": "HfNF", "space_group": "Pmmn", "property": "spin–orbit splittings at the band edges", "method": {"name": "r²SCAN with spin–orbit coupling", "program": "dft", "known_error": "In our tests on 11 semiconductors with no atom heavier than tellurium, r²SCAN's split-off energies were typically 5% under the measured ones (in Carrier and Wei, arXiv:cond-mat/0403409), while its gaps are usually too narrow, and its spin splittings have had only one test against measurement (Sakano et al., arXiv:1205.3005)."}, "notes": ["The bands, and so the gap, were made self-consistent with spin–orbit coupling, with no atom moved.", "The crystal has an inversion, which with time reversal keeps every level twofold, so no band's spins are split.", "Coordinates of k are in the reciprocal axes of the conventional cell.", "The remaining notes are on the crystal's structure and ground state.", "The gap in r²SCAN+rVV10 is typically 20 to 30% too narrow, by our tests."], "structure": {"origin_choice": 2, "cell": {"a": 3.335, "b": 4.088, "c": 5.667}, "sites": [["Hf", "2a", 0.25, 0.25, 0.1631], ["N", "2b", 0.25, 0.75, 0.0693], ["F", "2b", 0.25, 0.75, 0.588]], "relaxed_in": "r²SCAN+rVV10", "starting_structure": "a calculated one from the Alexandria database"}, "values": {"r²SCAN_gap_without_the_coupling_eV": 2.7, "r²SCAN_gap_with_the_coupling_eV": 2.71, "valence_top_at": "zone-boundary point k = (0, 0, 0.5)", "conduction_bottom_at": "Γ", "valence_spin_splitting_meV": 0, "valence_spin_splitting_coefficient_α_eV_Å": 0, "conduction_spin_splitting_meV": 0, "conduction_spin_splitting_coefficient_α_eV_Å": 0}, "ground_state": {"method": "r²SCAN+rVV10", "program": "dft", "energy_above_hull_meV_per_atom": 85, "magnetic_order": "none"}, "notes_on_the_results": {"notes": ["Without the coupling, neither edge is a threefold level that lies clear of the other bands, so no split-off energy is given.", "The remaining notes are on the crystal's structure and ground state.", "The crystal lies 85 meV per atom above another structure of this formula, one built by analogy with a form of ZrNF, in space group P2_1/c."]}, "run_times": {"this_property": ["r²SCAN single point, 2 runs (6 atoms): 7 s (120 k-points) and 11 s (480 k-points) on 4 vCPUs (Intel Xeon).", "r²SCAN single point with band energies, 2 runs (6 atoms, 120 k-points): 4 s (bands at 14 k-points) and 12 s (bands at 150 k-points) on 4 vCPUs.", "r²SCAN+SOC single point with band energies (6 atoms, 120 k-points, with a search for the band edges over many further k-points): 8 s on 16 vCPUs (AMD EPYC).", "Together these used 4.4 vCPU-minutes."]}}